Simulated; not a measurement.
{"formula": "IrPt2Au", "space_group": "R-3m", "property": "electric field gradients and quadrupole couplings", "method": {"name": "r²SCAN", "program": "dft", "known_error": "These runs use's own PAW data, which differ from the ground state's."}, "notes": ["The gradients are for atoms at rest. Vzz is the tensor's principal value of largest size. A coupling is the size of eQVzz/h, for the isotope's tabulated quadrupole moment Q (Stone, IAEA, INDC(NDS)-0833, 2021).", "Spin–orbit coupling is left out, which can move the gradients at and beside Ir, Pt and Au. In our tests it moved some heavy elements' by next to nothing, and Bi's in Bi₂Se₃ by over half.", "We haven't compared a gradient at Pt with measurement, so the known error doesn't cover it."], "caution": "Some of these results are doubtful; see the notes after them.", "values": {"sites": {"Ir": {"Vzz_1e21_V_per_m2": 1.65, "asymmetry": 0.0, "isotope": "191Ir", "quadrupole_coupling_size_MHz": 32.6, "highest_NQR_line_MHz": 16.3}, "Pt": {"Vzz_1e21_V_per_m2": -1.12, "asymmetry": 0.0}, "Au": {"Vzz_1e21_V_per_m2": 0.42, "asymmetry": 0.0, "Vzz_axis": "along c", "isotope": "197Au", "quadrupole_coupling_size_MHz": 5.52, "highest_NQR_line_MHz": 2.76}}}, "structure": {"cell": {"a": 2.793, "c": 27.58}, "sites": [["Ir", "3a", 0, 0, 0], ["Pt", "6c", 0, 0, 0.2539], ["Au", "3b", 0, 0, 0.5]], "relaxed_in": "r²SCAN", "starting_structure": "a calculated one from the Alexandria database"}, "ground_state": {"method": "r²SCAN", "program": "dft", "energy_above_hull_meV_per_atom": 84, "magnetic_order": "none"}, "notes_on_the_results": {"notes": ["At Au, a coarser mesh of k-points changes the gradient by 7%.", "By Löwdin's projections in the DFT code, Au's d orbitals hold 9.72 electrons, and dxy + dx²−y² − (dxz + dyz)/2 − dz² is +0.02, with z along the axis of Vzz. These counts move charge from anions to cations, so they compare only between sites with like neighbours, and to about 0.03 electron. A positive imbalance makes Vzz more positive, but uneven p orbitals, which aren't counted, often outweigh it.", "The gradient at Pt is what is left of large parts that cancel.", "The gradient at Au is less sure than the known error says. Those of linear gold(I) were 11 to 38% too small, and those of square-planar gold(III) up to 1.9 mm/s off, most of all where the measured one is near zero.", "The gradient at Ir is less sure than the known error says.", "At Ir and Pt, a coarser mesh of k-points may change the gradient by up to a quarter, or by 0.04 × 10²¹ V/m² where it is small."]}, "run_times": {"this_property": ["r²SCAN single point with electric field gradients (4 atoms, 16,000 k-points): 62 s on 4 vCPUs (Intel Xeon).", "r²SCAN single point with electric field gradients on a coarser k-mesh as a check (4 atoms, 6,912 k-points): 71 s on 4 vCPUs (Intel Xeon).", "r²SCAN single point (4 atoms, 3,456 k-points): 18 s on 4 vCPUs (AMD EPYC).", "Together these used 10 vCPU-minutes."]}}